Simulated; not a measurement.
{"formula": "LaY2In2", "space_group": "P4/mbm", "property": "magnetic ground state among collinear orders", "method": {"name": "r²SCAN", "program": "dft", "known_error": "On metals with no moment on V to Ni or in an f shell in our tests, it told rightly whether a magnet has a net moment or is an antiferromagnet in 4 of 7, gave moments to 7 of 18 that have no magnetic order, and made weak magnets' moments several times too large. Its competing phases and elements may have used any of our builds. Put on one zero, their energies agreed within 0.13 meV per atom in nine of ten, but about one magnetic run in fifty ended in another state."}, "notes": ["The moments are spins alone, and a site's is that within a sphere whose radius is about 0.4 of its atom's shortest bond.", "r²SCAN can give a metal moments that are too large, or that the real one lacks, and can choose the wrong order."], "caution": "Some of these results are doubtful; see the notes after them.", "values": {"magnetic_order": "antiferromagnetic", "kind_of_order_is_decided_in_this_method": false, "net_moment_μB_per_formula_unit": 0.0, "site_moments_μB": {"La": [0.38, -0.38]}, "list_of_orders": [{"order": "parallel spins (0.3 μB on La and 0.2 μB on Y)", "energy_meV_per_magnetic_atom": 0}, {"order": "the ground state's order (spins opposed in all of the La–La pairs at 6.25 Å)", "energy_meV_per_magnetic_atom": 11.4}, {"order": "no moments", "energy_meV_per_magnetic_atom": 30}]}, "structure": {"cell": {"a": 8.876, "c": 3.795}, "sites": [["La", "2a", 0, 0, 0], ["Y", "4h", 0.1749, 0.6749, 0.5], ["In", "4g", 0.3775, 0.8775, 0]], "relaxed_in": "r²SCAN", "starting_structure": "a calculated one from the Alexandria database"}, "ground_state": {"method": "r²SCAN", "program": "dft", "energy_above_hull_meV_per_atom": 90}, "notes_on_the_results": {"notes": ["By their coarse meshes of k-points, the list's energies can be several meV off.", "The magnetic order is undecided, since the lowest states are too close to rank with confidence. One of them has a net moment of 1.4 μB per formula unit, and the values are for another. Spins are parallel out to 3.80 Å, and opposed in all of the La–La pairs at 6.28 Å and in all at 7.33 Å. The spins form alternating (100) layers, 4.4 Å apart.", "This is the lowest state found from 19 collinear starts. The list's distances and energies, per La, are from rougher runs with fewer k-points, on the structure relaxed from parallel spins. With the two compared states relaxed and with the full k-points, this state lies 0.6 meV per La below parallel spins."]}}